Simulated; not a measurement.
{"formula": "Cs3AgCa2F9", "space_group": "C2/m", "property": "refractive index and optical absorption", "method": {"name": "r²SCAN by independent particles, moved to HSE06's gap, without excitons, local fields, phonons or spin–orbit coupling", "program": "dft", "known_error": "We have no test on magnets, and in our tests on 54 other crystals with direct gaps over 1.2 eV, it missed the refractive index measured below the gap by 3% on average."}, "notes": ["The onsets share the error of HSE06's gap. We have no test on such magnets, and in our tests on 44 magnetic insulators of 3d metals HSE06 missed the measured gap by 0.7 eV on average.", "Coordinates of k are in the reciprocal axes of the conventional cell.", "The remaining notes are on the crystal's structure and ground state.", "r²SCAN can choose the wrong magnetic order, or give one to a crystal that really has none."], "caution": "Some of these results are doubtful; see the notes after them.", "structure": {"cell": {"a": 10.914, "b": 6.42, "c": 7.801, "beta": 91.79}, "sites": [["Cs", "2a", 0, 0, 0], ["Cs", "4i", 0.3364, 0, 0.3385], ["Ag", "2c", 0, 0, 0.5], ["Ca", "4i", 0.331, 0, 0.8344], ["F", "2b", 0, 0.5, 0], ["F", "4e", 0.25, 0.25, 0], ["F", "4i", 0.155, 0, 0.6624], ["F", "8j", 0.0894, 0.2537, 0.3318]], "relaxed_in": "r²SCAN", "starting_structure": "a calculated one from the Alexandria database"}, "values": {"refractive_index_at_long_wavelengths": 1.55, "electronic_permittivity": 2.4, "refractive_index_at_589_nm": 1.57, "refractive_index_at_589_nm_by_polarisation": {"at 11° from b": 1.55, "at 36° from c": 1.55, "at 36° from a": 1.59}, "birefringence_at_long_wavelengths": 0.036, "birefringence_at_589_nm": 0.04, "abbe_number": null, "onset_of_direct_absorption_at_1_per_μm_eV": 4.31, "onset_above_band_gap_eV": 1.71, "onset_of_direct_absorption_at_10_per_μm_eV": 4.87, "direct_absorption_at_589_nm_per_μm": 0, "efficiency_of_an_ideal_solar_cell_0.5_μm_thick_by_direct_absorption_percent": 0.9}, "ground_state": {"method": "r²SCAN", "program": "dft", "energy_above_hull_meV_per_atom": 28, "magnetic_order": "ferromagnetic", "kind_of_order_is_decided_in_this_method": false}, "notes_on_the_results": {"notes": ["Every transition is moved up by 1.77 eV, which makes the least direct gap 2.61 eV, as in HSE06. That is also its band gap.", "The transition across r²SCAN's least direct gap, at the zone-boundary point k = (1, 0, 0), is forbidden or nearly so: its Kane energy 2|p|²/m is under 0.01 eV. No transition at that point up to 3.0 eV higher has a mean Kane energy of 1 eV.", "Direct absorption that is under 1 per μm, but can still matter in a thick piece, begins at the least direct gap of 2.61 eV.", "Some polarisation reaches 1 per μm at 2.66 eV, but from 2.70 to 4.27 eV none does, and only at 4.34 eV do they all. The first polarisation lies at 9° from a and the last at 43° from c, 36° apart. In between, the strongest absorption falls back to 0.00 per μm, at 2.86 eV.", "Up to 10 eV, the mean ε₂, smoothed by 0.1 eV, has peaks of 0.72 at 5.0 eV and 1.6 at 6.1 eV.", "The mean index rises by 0.0172 from 656 to 486 nm, for an Abbe number of 32.8, which doesn't count, since the crystal absorbs at or near those wavelengths.", "Sunlight (AM1.5G) offers 5.0 mA/cm² above the band gap of 2.61 eV, of which a film 500 nm thick on a mirror, with no reflection at its front, absorbs 0.4. With only the radiative loss of a perfect absorber with that gap, a film's efficiency would be 0.9%. That is as uncertain as the absorption near the edge.", "The shift exceeds the gap that it corrects, so the strength of the absorption near the edge is uncertain. Where that absorption is strong, the index is uncertain too, even at long wavelengths. In a magnet one shift for all transitions is crude, and those within an ion's own shell, which colour many such crystals, are missing.", "A weaker band lies below the main absorption, and the onset at 1 per μm may be either's.", "The remaining notes are on the crystal's structure and ground state.", "The crystal's relaxation began in space group P-3m1 with 15 atoms in the primitive cell, and didn't keep that symmetry.", "The magnetic order is undecided, since the lowest states are too close to rank with confidence.", "Without a U, the gap in r²SCAN of a compound with moments on an open d shell can be several times too narrow."]}, "run_times": {"this_property": ["HSE06 single point with band energies (15 atoms, 36 k-points, bands at 7 k-points, spin-polarised): 56 s on 16 vCPUs (Intel Xeon).", "r²SCAN single point with independent-particle optics (15 atoms, 144 k-points, 36-point k-mesh for the optics, 130 bands, k·p interpolation between the k-points, spin-polarised): 99 s on 16 vCPUs (Intel Xeon).", "r²SCAN single point with independent-particle optics (15 atoms, 144 k-points, 1 k-point for the optics, 31 empty bands, spin-polarised): 39 s on 16 vCPUs (Intel Xeon).", "Together these used 52 vCPU-minutes."]}}